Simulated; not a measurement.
{"formula": "Pd12Sn3Te", "space_group": "P4/mmm", "property": "optical response and colour of a metal", "method": {"name": "r²SCAN", "program": "dft", "known_error": "In our tests on 21 metals, its reflectance near 633 nm missed the measured one by 4 percentage points in the median, but by 19 to 28 in copper, TiN and AuAl₂, and in an earlier test by 38 in VN."}, "notes": ["The spectrum is that of independent particles, without local fields or spin–orbit coupling. The free electrons' damping isn't calculated, but taken as 0.1 eV. The transitions between bands are smeared by 0.1 eV, and their lifetimes, which would smooth peaks and dips, are left out.", "A reflectance is a flat surface's at normal incidence, and the colour is that of its mirror reflection in daylight. They and ε are means over polarisations. The film is free-standing and has that mean ε, and the sunlight is AM1.5G. The sphere is far smaller than the wavelength, and a value for a range is a mean over photon energy.", "The lowest plasmon is taken as the first energy at which ε₁ rises through zero with an ε₂ under 2, or under 5 if that zero is sharp. The strongest peak of energy loss can lie far higher. Over 8 eV ε₁ often grazes zero, so the plasmon can be many eV wide, and another zero could have counted. Its energy hasn't been tested against measurement."], "values": {"unscreened_plasma_energy_of_free_electrons_eV": 2.94, "least_unscreened_plasma_energy_over_polarisations_eV": 2.27, "polarisation_of_plasmon_and_onset": "across c", "lowest_plasmon_eV": 21.05, "interband_onset_eV": null, "reflectance_percent": {"450 nm": 63, "550 nm": 66, "633 nm": 65, "650 nm": 64}, "permittivity_at_633_nm": {"ε1": -5.6, "ε2": 34}, "interband_ε2": {"0.5 eV": 36, "0.75 eV": 36, "1 eV": 52, "1.25 eV": 50, "1.5 eV": 42, "2 eV": 33, "3 eV": 11, "5 eV": 6.0}, "plasmonic_quality_−ε1/ε2_at_633_nm": 0.17, "colour_CIELAB": {"L*": 85, "a*": -1, "b*": 2, "C*": 2}, "sunlight_absorbed_by_an_opaque_piece_percent": 36, "daylight_through_a_10_nm_film_percent": 16, "width_of_hyperbolic_range_eV": 0.0, "absorption_of_a_small_sphere_in_water_um2_per_um3": {"400 to 700 nm": 14, "700 to 1350 nm": 3.1}, "mean_interband_ε2_from_800_to_2500_nm": 44}, "structure": {"cell": {"a": 4.02, "c": 16.051}, "sites": [["Pd", "1a", 0, 0, 0], ["Pd", "1b", 0, 0, 0.5], ["Pd", "2g", 0, 0, 0.2486], ["Pd", "4i", 0, 0.5, 0.1243], ["Pd", "4i", 0, 0.5, 0.3708], ["Sn", "1c", 0.5, 0.5, 0], ["Sn", "2h", 0.5, 0.5, 0.2473], ["Te", "1d", 0.5, 0.5, 0.5]], "relaxed_in": "r²SCAN", "starting_structure": "a calculated one from the Alexandria database"}, "ground_state": {"method": "r²SCAN", "program": "dft", "energy_above_hull_meV_per_atom": 30, "magnetic_order": "none"}, "notes_on_the_results": {"notes": ["The free electrons' plasma energy is 2.94 eV (3.2 across c and 2.3 along c). The plasmon is given for light polarised across c, where the crystal conducts best. That polarisation's ε₁ first rises through zero at 0.50 eV, but with an ε₂ of 42 that is too damped to count as a plasmon. The lowest zero that is sharp, or has little loss, is the plasmon at 21.05 eV.", "Up to 8 eV, the mean ε₂ of the transitions between bands has a local peak of 52 at 1.1 eV. For light polarised across c, the ε₂ of the transitions between bands is already over 1 at 0.3 eV, the lowest energy that is looked at, so no onset is given. A clear window, in which it stays under 1 just above the plasmon, is looked for only where the plasmon lies under 5 eV.", "At 633 nm, depending on the polarisation, it reflects 63% across c and 67% along c, a contrast of 4 points.", "The absorption of a small sphere of it in water has no strong, clear peak between 0.5 and 5 eV, but rises to 68 μm² per μm³ by 5 eV. The sphere's plasmon needs ε₁ near −3.5 and a small ε₂.", "From 1.54 eV to 1.83 eV, ε₁ is negative for one polarisation and positive for another, and that is the widest of several such stretches. But to count as hyperbolic it has to be larger in size than ε₂ in both, and no such range is 0.05 eV wide. Within that stretch it comes nearest at 1.64 eV, where ε is −5.7 + 37i across c and 1.7 + 38i along c."]}, "run_times": {"this_property": ["r²SCAN single point with independent-particle optics (16 atoms, 256 k-points, 128-point k-mesh for the optics, 278 bands, k·p interpolation between the k-points): 7.2 min on 4 vCPUs (Intel Xeon)."]}}